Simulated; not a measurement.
{"formula": "Mg2CuZn", "space_group": "Cmcm", "property": "relaxed structure and formation energy", "method": {"name": "r²SCAN", "program": "dft", "known_error": "On alloys and other crystals with few anions or none in our tests, it missed measured formation enthalpies by 0.05 eV per atom and volumes by 1.5% on average. Its competing phases and elements may have used any of our builds. Put on one zero, their energies agreed within 0.13 meV per atom in nine of ten, but about one magnetic run in fifty ended in another state."}, "notes": ["A learned potential took the relaxation's first steps, and DFT finished it. No distortion of lower symmetry was looked for, except any that an order of spins or orbitals brings, so the crystal may be unstable against one.", "The hull is built from a list of measured and predicted phases of these elements, in the same method. Most of those were relaxed by a learned potential and then loosely by DFT, which in a few left the potential's cell as it was.", "In our tests the cohesive energies of 22 transition metals missed by 0.4 eV per atom on average, and a compound carries its elements' errors in proportion.", "The states at the Fermi level are averaged over about 0.1 eV.", "The formation energy is relative to hcp Mg, fcc Cu and hcp Zn."], "structure": {"cell": {"a": 8.133, "b": 6.61, "c": 4.95}, "sites": [["Mg", "8g", 0.1883, 0.3428, 0.25], ["Cu", "4a", 0, 0, 0], ["Zn", "4c", 0, 0.6803, 0.25]], "relaxed_in": "r²SCAN", "before_relaxation": {"source": "a calculated one from the Alexandria database", "space_group": "Cmcm", "cell": {"a": 8.131, "b": 6.689, "c": 5.046}, "sites": [["Mg", "8g", 0.1882, 0.342, 0.25], ["Cu", "4a", 0, 0, 0], ["Zn", "4c", 0, 0.6782, 0.25]]}}, "values": {"formation_energy_eV_per_atom": -0.09, "energy_above_hull_meV_per_atom": 66, "cohesive_energy_eV_per_atom": 2.29, "band_gap_eV": 0.0, "states_at_fermi_level_per_eV_per_atom": 0.23, "unenhanced_sommerfeld_coefficient_mJ_per_K2_per_mol_of_atoms": 0.55, "density_g_per_cm3": 4.43, "volume_Å3_per_atom": 16.63, "magnetic_order": "none", "dimensions_of_bonding": 3, "is_polar": false, "nearest_neighbours_Å": {"Cu–Zn": 2.45, "Mg–Zn": 2.71}, "neighbours": {"Mg": "4 Zn (1 at 2.71, 1 at 2.75 and 2 at 2.91 Å), 5 Mg (2 at 2.94, 1 at 3.06 and 2 at 3.23 Å) and 4 Cu (2 at 3.00 and 2 at 3.01 Å)", "Cu": "2 Zn at 2.45 Å, 2 Cu at 2.47 Å and 8 Mg (4 at 3.00 and 4 at 3.01 Å) [icosahedron]", "Zn": "2 Cu at 2.45 Å (61° apart) and 8 Mg (2 at 2.71, 2 at 2.75 and 4 at 2.91 Å)"}, "shortest_distances_of_other_pairs_Å": {"Zn–Zn": 3.44}, "lowest_mixture_of_other_formulas": [{"formula": "MgCuZn", "space_group": "Imma", "share_of_atoms": 0.75, "formation_energy_eV_per_atom": -0.208, "structure_is_from": "the Materials Project"}, {"formula": "Mg", "share_of_atoms": 0.25}], "energy_above_that_mixture_meV_per_atom": 66}, "notes_on_the_results": {"notes": ["Another structure of this formula, one from Alexandria in space group Cmcm too but with its atoms arranged differently, lies 43 meV per atom below the crystal. That structure has a formation energy of −0.133 eV per atom and 16.5 Å³ per atom, and is listed with 8 atoms in its primitive cell. On its own mesh of k-points, that structure's gap is zero in r²SCAN.", "No lower state came from starting with parallel spins."]}, "run_times": {"relaxation_and_ground_state": ["The learned potential PET-MAD, first guess at the structure, which DFT may not use (8 atoms): 15 s on 4 vCPUs (AMD EPYC).", "r²SCAN single point, 5 runs (8 atoms): from 12 s (240 k-points, light settings) to 26 s (640 k-points) on 4 vCPUs (Intel Xeon), summing to 81 s.", "r²SCAN relaxation, 2 runs (8 atoms): 7 s (640 k-points, 4 steps) and 18 s (288 k-points, 5 steps) on 16 vCPUs.", "r²SCAN single point with band energies (8 atoms, 336 k-points, bands at 275 k-points): 11 s on 16 vCPUs (Intel Xeon).", "Together these used 16 vCPU-minutes."]}}